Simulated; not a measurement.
{"formula": "Ca2Au2GaAl3", "space_group": "Cm", "property": "optical response and colour of a metal", "method": {"name": "r²SCAN", "program": "dft", "known_error": "In our tests on 21 metals, its reflectance near 633 nm missed the measured one by 4 percentage points in the median, but by 19 to 28 in copper, TiN and AuAl₂, and in an earlier test by 38 in VN."}, "notes": ["The spectrum is that of independent particles, without local fields or spin–orbit coupling. The free electrons' damping isn't calculated, but taken as 0.1 eV. The transitions between bands are smeared by 0.1 eV, and their lifetimes, which would smooth peaks and dips, are left out.", "A reflectance is a flat surface's at normal incidence, and the colour is that of its mirror reflection in daylight. They and ε are means over polarisations. The film is free-standing and has that mean ε, and the sunlight is AM1.5G. The sphere is far smaller than the wavelength, and a value for a range is a mean over photon energy.", "r²SCAN puts the filled d bands of Au too high, so any transitions from them begin too low, in a true metal by some tenths of an eV.", "The lowest plasmon is taken as the first energy at which ε₁ rises through zero with an ε₂ under 2, or under 5 if that zero is sharp. The strongest peak of energy loss can lie far higher. Over 8 eV ε₁ often grazes zero, so the plasmon can be many eV wide, and another zero could have counted. Its energy hasn't been tested against measurement."], "structure": {"cell": {"a": 10.375, "b": 4.388, "c": 6.982, "beta": 90.44}, "sites": [["Ca", "2a", 0, 0, 0], ["Ca", "2a", 0.1504, 0, 0.5071], ["Au", "2a", 0.2841, 0, 0.0027], ["Au", "2a", 0.863, 0, 0.503], ["Ga", "2a", 0.4478, 0, 0.7], ["Al", "2a", 0.4357, 0, 0.3123], ["Al", "2a", 0.7154, 0, 0.1986], ["Al", "2a", 0.7159, 0, 0.8102]], "relaxed_in": "r²SCAN", "starting_structure": "a calculated one from the Open Quantum Materials Database"}, "values": {"unscreened_plasma_energy_of_free_electrons_eV": 4.5, "least_unscreened_plasma_energy_over_polarisations_eV": 3.97, "polarisation_of_plasmon_and_onset": "in the direction in which the crystal conducts best", "lowest_plasmon_eV": 13.38, "interband_onset_eV": null, "reflectance_percent": {"450 nm": 58, "550 nm": 53, "633 nm": 55, "650 nm": 54}, "permittivity_at_633_nm": {"ε1": 0.67, "ε2": 24}, "interband_ε2": {"0.5 eV": 37, "0.75 eV": 29, "1 eV": 18, "1.25 eV": 18, "1.5 eV": 19, "2 eV": 23, "3 eV": 16, "5 eV": 4.9}, "colour_CIELAB": {"L*": 78, "a*": 3, "b*": -3, "C*": 4}, "sunlight_absorbed_by_an_opaque_piece_percent": 42, "daylight_through_a_10_nm_film_percent": 22, "width_of_hyperbolic_range_eV": 0.0, "absorption_of_a_small_sphere_in_water_um2_per_um3": {"400 to 700 nm": 13, "700 to 1350 nm": 6.6}, "mean_interband_ε2_from_800_to_2500_nm": 23}, "ground_state": {"method": "r²SCAN", "program": "dft", "energy_above_hull_meV_per_atom": 44, "magnetic_order": "none"}, "notes_on_the_results": {"notes": ["The free electrons' plasma energy is 4.50 eV (5.4 along b, 4.0 along a and 4.0 along c). The plasmon is given for light polarised in the direction in which the crystal conducts best. That polarisation's ε₁ first rises through zero at 1.50 eV, but with an ε₂ of 10 that is too damped to count as a plasmon. The lowest zero that is sharp, or has little loss, is the plasmon at 13.38 eV.", "Up to 8 eV, the mean ε₂ of the transitions between bands has a local peak of 25 at 1.8 eV. For light polarised in the direction in which the crystal conducts best, the ε₂ of the transitions between bands is already over 1 at 0.3 eV, the lowest energy that is looked at, so no onset is given. A clear window, in which it stays under 1 just above the plasmon, is looked for only where the plasmon lies under 5 eV.", "At 633 nm, by axis, ε is −6.1 + 26i at 8° from c, 2.2 + 32i nearly perpendicular to the bc plane and 5.9 + 14i along b. Depending on the polarisation, the reflectance runs from 42 to 62%, a contrast of 20 points.", "The absorption of a small sphere of it in water has no strong, clear peak between 0.5 and 5 eV, but rises to 107 μm² per μm³ by 5 eV. The sphere's plasmon needs ε₁ near −3.5 and a small ε₂.", "From 1.77 eV to 2.77 eV, ε₁ is negative for one polarisation and positive for another, and that is the widest of several such stretches. But to count as hyperbolic it has to be larger in size than ε₂ in both, and no such range is 0.05 eV wide. Within that stretch it comes nearest at 2.12 eV, where ε is −6.8 + 20i at 8° from c and 6.1 + 14i along b."]}, "run_times": {"this_property": ["r²SCAN single point with independent-particle optics (8 atoms, 400 k-points, 200-point k-mesh for the optics, 98 bands, k·p interpolation between the k-points): 2.1 min on 4 vCPUs (AMD EPYC)."]}}